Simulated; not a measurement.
{"formula": "TaMo2O8", "space_group": "Cm", "property": "magnetic ground state among collinear orders", "method": {"name": "r²SCAN+U (U = 2.7 eV on Mo)", "program": "dft", "known_error": "On oxides and halides with a U in our tests, it told rightly whether a magnet has a net moment or is an antiferromagnet in 158 of 184, missed measured ordered moments by 0.3 μB on average, and gave an order to 10 of 11 that really have none."}, "notes": ["The moments are spins alone, and a site's is that within a sphere whose radius is about 0.4 of its atom's shortest bond. That holds only a third to three quarters of a 4d or 5d ion's spin.", "A label such as Mo2 counts that element's sites, in the structure's order.", "The values with spin–orbit coupling rest on a further run, with no atom moved and the spins started along c. All the others leave it out.", "The gap in r²SCAN+U may be too narrow, but a U on Mo or W can also open a gap in a crystal that is really a metal.", "A U can give moments to a compound with one d electron that really has none, as it does the metal SrVO₃, and VO₂, whose ions really pair."], "caution": "Some of these results are doubtful; see the notes after them.", "values": {"magnetic_order": "antiferromagnetic", "kind_of_order_is_decided_in_this_method": true, "net_moment_μB_per_formula_unit": 0.0, "site_moments_μB": {"Mo2": [0.39, -0.39], "O3": [0.07, -0.07]}, "with_spin_orbit": {"sizes_of_spin_moments_μB": {"Mo": {"from": 0.0, "to": 0.39}}}, "without_it_on_the_same_k_points": {"sizes_of_spin_moments_μB": {"Mo": {"from": 0.0, "to": 0.39}}}, "list_of_orders": [{"order": "the ground state's order (spins opposed in all of the Mo2–Mo2 pairs at 5.56 Å and none at 6.39 Å)", "energy_meV_per_magnetic_atom": -12.5}, {"order": "spins opposed in all of the Mo2–Mo2 pairs at 5.56 Å and all at 6.39 Å", "energy_meV_per_magnetic_atom": -12.4}, {"order": "spins opposed in half of the Mo2–Mo2 pairs at 5.56 Å and none at 6.39 Å", "energy_meV_per_magnetic_atom": -6.1}, {"order": "spins opposed in half of the Mo2–Mo2 pairs at 5.56 Å and all at 6.39 Å", "energy_meV_per_magnetic_atom": -6.1}, {"order": "parallel spins", "energy_meV_per_magnetic_atom": 0}]}, "structure": {"cell": {"a": 9.422, "b": 5.897, "c": 6.394, "beta": 96.23}, "sites": [["Ta", "2a", 0, 0, 0], ["Mo", "2a", 0.3616, 0, 0.3067], ["Mo", "2a", 0.6281, 0, 0.7107], ["O", "2a", 0.175, 0, 0.2405], ["O", "2a", 0.4055, 0, 0.5824], ["O", "2a", 0.6747, 0, 0.4629], ["O", "2a", 0.8196, 0, 0.8571], ["O", "4b", 0.0837, 0.2287, 0.8494], ["O", "4b", 0.4308, 0.2475, 0.1986]], "relaxed_in": "r²SCAN+U (U = 2.7 eV on Mo)", "starting_structure": "a calculated one from the Alexandria database"}, "ground_state": {"method": "r²SCAN+U", "program": "dft", "energy_above_hull_meV_per_atom": 44}, "notes_on_the_results": {"notes": ["By their coarse meshes of k-points, the list's energies can be several meV off.", "Spins are opposed in all of the Mo2–Mo2 pairs at 5.56 Å and in none at 5.90 Å. The spins form alternating (100) layers, 4.7 Å apart.", "This is the lowest state found from seven collinear starts. The list's distances and energies, per magnetic atom, are from rougher runs with fewer k-points, on the structure relaxed from parallel spins. With the two compared states relaxed and with the full k-points, this state lies 12.8 meV per magnetic atom below parallel spins. The list leaves out further states, from −0.3 up. The atoms that count as magnetic here are half of the Mo.", "The electrons with a U may settle in several states, and this is the lowest that a search found in this cell."]}}